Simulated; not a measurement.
{"formula": "K2SiSeS2", "space_group": "C2/m", "property": "orbital make-up of the electronic states", "method": {"name": "r²SCAN+rVV10, with Löwdin's projections of the states", "program": "our DFT code", "known_error": "In our tests on 61 crystals, our DFT code and VASP agreed within 0.05 eV on a centre and 1 point on a share nine times in ten, but another choice of orbitals often changes a share by 10 to 60% of itself, and typically moves a centre by 0.1 eV, or by 0.3 for an early metal's d and 0.7 for a metal's p."}, "notes": ["Our DFT code projects the states on free atoms' orbitals, made orthogonal by Löwdin's method, and our own script averages over energy, so counts and shares are approximate.", "A shell's centre is the mean energy of the middle 80% of its filled states, over all its element's atoms, and its marks are the means around their 10% and 90% points. Its count includes its share of the bonds, so a formally empty shell has one too.", "Energies are from the valence-band top, and states are counted down to −17 eV. A shell may have gaps between its marks, so its centre is a mean and needn't be a level. Weight in a distant band can pull a mark far out, and the centre too.", "The shares of the highest filled and the lowest empty state are means over any states that are degenerate with them. Those within 0.3 eV can differ, since a flatter band nearby can outweigh that state.", "These states are calculated without spin–orbit coupling, which would split Se 4p.", "The remaining notes are on the crystal's structure and ground state.", "The gap in r²SCAN+rVV10 is typically 20 to 30% too narrow, by our tests."], "caution": "Some of these results are doubtful; see the notes after them.", "structure": {"cell": {"a": 13.222, "b": 6.685, "c": 9.328, "beta": 125.61}, "sites": [["K", "4i", 0.0875, 0, 0.362], ["K", "4i", 0.32, 0, 0.2], ["Si", "4i", 0.3835, 0, 0.819], ["Se", "4i", 0.1994, 0, 0.7761], ["S", "4g", 0, 0.2578, 0], ["S", "4i", 0.3832, 0, 0.5968]], "relaxed_in": "r²SCAN+rVV10", "starting_structure": "a calculated one, made by putting other elements into a structure from the Materials Project or the Crystallography Open Database and relaxing it with the learned potential PET-OMat"}, "values": {"filled_shells": {"K 3p": {"electrons_per_atom": 6.0, "centre_eV": -12.94, "lower_mark_eV": -13.1, "upper_mark_eV": -12.6}, "Si 3p": {"electrons_per_atom": 2.2, "centre_eV": null, "lower_mark_eV": null, "upper_mark_eV": -2.5}, "Se 4p": {"electrons_per_atom": 4.9, "centre_eV": -1.15, "lower_mark_eV": -3.8, "upper_mark_eV": -0.2}, "S 3p": {"electrons_per_atom": 4.8, "centre_eV": -2.06, "lower_mark_eV": -5.3, "upper_mark_eV": -0.4}}, "shares_within_0.3_eV_of_the_valence_band_top_percent": {"Se 4p": 55, "S 3p": 42, "the rest": 2}, "shares_within_0.3_eV_of_the_conduction_band_bottom_percent": {"S 3p": 22, "Si 3p": 15, "Se 4p": 5, "the rest": 57}, "shares_of_the_highest_filled_state_percent": {"Se 4p": 57, "S 3p": 42, "the rest": 1}, "shares_of_the_lowest_empty_state_percent": {"S 3p": 21, "Si 3p": 16, "Se 4p": 3, "the rest": 60}}, "ground_state": {"method": "r²SCAN+rVV10", "program": "our DFT code", "energy_above_hull_meV_per_atom": 3, "magnetic_order": "none"}, "notes_on_the_results": {"notes": ["Part of Si 3p lies far down, among the s bands, which pull its lower mark down to −12.8 eV, and can pull its centre too, which comes out at −6.23 eV, so neither is given as a value.", "The highest energy at which K 3p holds most of the states is −12.79 eV, and the next band begins 0.20 eV above that.", "The rest of the states lies in shells that aren't named, such as most elements' outer s, or in no orbital, as between the atoms. At the conduction-band bottom it is so large that the named shells are a poor description. Most metals' empty p shells aren't projected on, so their neighbours' counts and shares take in part of that weight."]}, "run_times": {"this_property": ["Our DFT code, r²SCAN+rVV10 single point with density of states (12 atoms, 5×5×5 k-mesh, 10×10×10 k-mesh for the density of states): 41 s on 16 vCPUs (Intel Xeon)."]}}